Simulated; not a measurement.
{"material": "amorphous Si₄₀Hf₃₄Al₂₆ oxide", "family": "amorphous high-κ oxides", "design": {"base": "Hf", "second": "Al", "second_percent": 26, "third": "Si", "third_percent": 40, "fourth": null, "fourth_percent": 0, "nitrogen": 0}, "nominal_atomic_percent": {"Al": 9.06, "Hf": 11.85, "O": 65.16, "Si": 13.94}, "method": "One cell of this glass, which learned potentials quenched from the melt and DFT then relaxed. One cell's values scatter about the glass's. Springs kept the hot anions from pairing. So fast a quench leaves more disorder than a real glass has, and the composition may really crystallise or unmix. VASP then calculated the cells in r²SCAN+rVV10 at one k-point, without spin. A cell counts as relaxed if no force is over 0.15 eV/Å. A learned potential proposes how the ions follow a strain or a field, and directions in which it slides are pinned. That can leave one cell's modulus a fifth too high. The moduli are Voigt's averages, an upper bound. Neighbours are counted within 1.32 times the cation's usual distance to its three nearest anions, and their means are over the cations. The mean bond length averages each kind of bond's median. The formation energy is from the elements' crystals and molecules, whose runs had their own cutoff and k-meshes, with no correction. The electrons' responses are plain r²SCAN's. The spectrum is of independent electrons on a finer mesh, with the empty bands raised by HSE06's shift. Tauc's line is fitted where α is 30,000 to 200,000 per cm, and no gap is given where it ends well below the cells' lowest transitions. The index is at 633 nm, from ε∞ in a finite field, with that spectrum's dispersion.", "check_against_measurements": {"summary": "Against measurements on dense films and bulk glasses of oxides and oxynitrides, this method's mean error, and its root-mean-square error in a change, were: density 1% low and 5% (45 cases); Young's modulus 18% low and 21% (29 cases); index 1% high and 3% (34 cases); dielectric constant κ 3% low and 37% (76 cases); Tauc gap 13% low and 23% (31 cases, and 1 with no value). Over amorphous materials of all sorts, they were 1% high and 2% for 50 bond lengths, and 1% high and 13% for 53 coordination numbers. No formation energy or thermal conductivity was compared.", "properties": {"density": {"bar": "met", "least_change_taken_as_resolved": "12%"}, "Young's modulus": {"bar": "missed, with an error in a change of 21% (23% among films), against a bar of 11% and 64% for predicting no change", "least_change_taken_as_resolved": "26%"}, "refractive index": {"bar": "missed, with an error in a change of 4.1% among films, against a bar of 3.5% and 19% for predicting no change", "least_change_taken_as_resolved": "7%"}, "dielectric constant κ": {"bar": "missed, with an error in a change of 37% (45% among films), against a bar of 15% and 90% for predicting no change", "least_change_taken_as_resolved": "57%"}, "Tauc gap": {"bar": "missed, with an error in a change of 23%, against a bar of 9% and 39% for predicting no change", "least_change_taken_as_resolved": "26%"}, "mean bond length": {"bar": "missed, with an error in a change of 2.7% among films, against a bar of 2% and 22% for predicting no change", "least_change_taken_as_resolved": "4%"}, "mean coordination number": {"bar": "missed, with an error in a change of 13% (15% among films), against a bar of 10% and 69% for predicting no change", "least_change_taken_as_resolved": "17%"}}}, "atoms_in_the_cell": {"Al": 8, "Hf": 12, "O": 64, "Si": 14}, "density_g_per_cm3": 4.813, "youngs_modulus_gpa": 97.407, "mean_coordination": 4.676, "mean_bond_length_angstrom": 1.861, "formation_energy_ev_per_atom": -3.267, "static_dielectric_constant": 7.919, "refractive_index": 1.714, "tauc_gap_ev": 6.044, "bulk_modulus_gpa": 73.146, "shear_modulus_gpa": 38.108, "electronic_dielectric_constant": 2.883, "hse06_gap_between_levels_at_gamma_ev": 5.889, "failures": [], "structure_from_the_learned_potential": {"cubic_cell_side_angstrom": 10.988, "positions_angstrom": {"Al": [[1.603, 8.48, 6.215], [2.274, 5.855, 7.536], [6.599, 1.261, 9.639], [5.101, 7.268, 8.124], [2.741, 7.661, 10.024], [4.044, 4.24, 6.738], [6.632, 9.559, 6.197], [9.429, 7.56, 2.12]], "Hf": [[7.819, 9.684, 9.537], [9.312, 8.243, 7.053], [0.552, 10.409, 0.355], [4.35, 10.143, 8.083], [7.2, 2.446, 3.407], [9.681, 2.263, 5.415], [2.016, 5.634, 4.166], [10.846, 7.406, 10.024], [2.355, 10.976, 3.925], [1.112, 0.132, 7.425], [9.26, 4.352, 0.493], [9.753, 1.545, 8.911]], "O": [[4.21, 10.592, 3.908], [9.116, 1.293, 3.594], [7.352, 1.969, 5.465], [7.439, 5.245, 6.291], [5.489, 4.423, 9.411], [3.224, 2.972, 9.904], [1.946, 4.099, 2.946], [5.931, 3.955, 3.428], [5.63, 0.233, 6.713], [8.083, 4.666, 8.711], [7.193, 1.893, 8.093], [1.737, 7.133, 2.935], [6.68, 9.905, 4.524], [7.947, 9.771, 7.458], [8.726, 6.413, 4.363], [1.894, 6.784, 6.053], [1.826, 0.872, 10.937], [9.662, 5.659, 2.186], [1.86, 0.62, 5.725], [9.656, 6.287, 7.234], [4.124, 5.944, 7.545], [6.54, 6.764, 8.946], [5.622, 9.333, 2.136], [10.21, 0.957, 6.903], [2.348, 4.192, 7.11], [4.019, 5.848, 2.826], [10.684, 10.79, 9.438], [10.216, 8.314, 0.693], [0.393, 2.577, 4.544], [0.067, 9.161, 6.803], [2.989, 0.616, 8.598], [9.775, 2.914, 10.245], [9.54, 3.59, 6.926], [8.874, 3.827, 4.103], [8.213, 0.584, 10.024], [5.987, 6.407, 4.448], [7.058, 8.754, 0.011], [5.913, 10.627, 9.326], [10.78, 2.841, 2.011], [1.971, 1.499, 2.767], [3.931, 4.836, 5.033], [3.077, 6.588, 0.332], [1.395, 9.805, 2.259], [4.119, 8.337, 9.2], [8.316, 2.623, 1.618], [5.126, 2.888, 6.73], [7.506, 5.142, 0.066], [1.629, 6.774, 8.896], [0.088, 5.333, 4.465], [10.39, 8.3, 3.373], [1.453, 8.772, 10.445], [7.577, 7.897, 5.971], [5.612, 2.169, 10.69], [5.551, 6.894, 1.055], [2.543, 9.508, 7.257], [7.749, 7.76, 2.273], [0.925, 1.912, 8.661], [9.303, 8.258, 9.049], [10.422, 5.641, 10.567], [5.329, 8.659, 7.028], [10.044, 0.385, 1.259], [1.628, 9.109, 4.578], [6.207, 0.889, 2.838], [4.487, 4.392, 0.785]], "Si": [[4.253, 5.952, 1.187], [2.254, 1.705, 9.618], [7.387, 6.476, 5.226], [8.733, 4.939, 7.274], [6.867, 5.308, 9.57], [6.49, 8.175, 1.404], [0.962, 8.509, 3.181], [4.69, 3.461, 10.47], [5.057, 5.192, 3.914], [5.73, 10.41, 3.35], [6.293, 1.781, 6.724], [1.07, 2.785, 3.08], [9.598, 1.672, 2.07], [9.642, 5.217, 3.785]]}}, "structure_relaxed_by_dft": {"cubic_cell_side_angstrom": 10.921, "positions_angstrom": {"Al": [[1.652, 8.421, 6.168], [2.278, 5.806, 7.48], [6.508, 1.287, 9.625], [5.103, 7.231, 8.071], [2.728, 7.668, 9.938], [4.017, 4.2, 6.68], [6.641, 9.508, 6.188], [9.372, 7.5, 2.105]], "Hf": [[8.057, 9.783, 9.511], [9.294, 8.149, 7.019], [0.436, 10.301, 0.33], [4.382, 10.103, 8.076], [7.146, 2.475, 3.4], [9.64, 2.184, 5.364], [1.996, 5.619, 4.105], [10.824, 7.313, 9.962], [2.372, 10.901, 3.853], [1.112, 0.11, 7.324], [9.22, 4.303, 0.526], [9.578, 1.672, 8.775]], "O": [[4.213, 10.435, 3.895], [9.04, 1.263, 3.581], [7.35, 1.973, 5.437], [7.422, 5.134, 6.273], [5.42, 4.378, 9.367], [3.089, 2.991, 9.876], [1.888, 4.123, 2.845], [5.895, 3.992, 3.376], [5.644, 0.231, 6.662], [8.038, 4.588, 8.722], [7.159, 1.914, 8.062], [1.646, 7.094, 2.864], [6.714, 9.814, 4.497], [7.985, 9.735, 7.435], [8.652, 6.373, 4.352], [1.92, 6.728, 5.989], [1.698, 0.837, 10.84], [9.643, 5.616, 2.201], [1.866, 0.627, 5.646], [9.637, 6.169, 7.199], [4.124, 5.907, 7.466], [6.517, 6.69, 8.898], [5.675, 9.324, 2.058], [10.141, 0.868, 6.806], [2.338, 4.134, 7.106], [4.003, 5.924, 2.805], [10.262, 10.647, 9.432], [10.2, 8.27, 0.699], [0.404, 2.543, 4.462], [0.113, 9.078, 6.769], [2.986, 0.636, 8.552], [9.805, 2.931, 10.184], [9.462, 3.42, 7.01], [8.829, 3.792, 4.107], [8.134, 0.802, 10.048], [5.915, 6.383, 4.517], [7.187, 8.763, 10.88], [5.953, 10.568, 9.275], [10.705, 2.763, 1.948], [2.049, 1.517, 2.703], [3.861, 4.776, 4.966], [2.973, 6.612, 0.344], [1.34, 9.777, 2.229], [4.135, 8.299, 9.158], [8.236, 2.607, 1.612], [5.101, 2.864, 6.656], [7.442, 5.085, 0.126], [1.64, 6.743, 8.815], [0.092, 5.295, 4.511], [10.268, 8.291, 3.382], [1.432, 8.781, 10.289], [7.534, 7.811, 6.02], [5.454, 2.145, 10.655], [5.48, 6.941, 0.905], [2.576, 9.454, 7.206], [7.682, 7.608, 2.2], [0.84, 1.813, 8.586], [9.288, 8.126, 8.989], [10.409, 5.573, 10.553], [5.321, 8.623, 6.988], [9.865, 0.291, 1.281], [1.623, 9.054, 4.538], [6.145, 0.913, 2.878], [4.393, 4.428, 0.789]], "Si": [[4.193, 5.999, 1.156], [2.177, 1.687, 9.553], [7.336, 6.405, 5.252], [8.698, 4.834, 7.282], [6.807, 5.25, 9.558], [6.502, 8.155, 1.289], [0.911, 8.484, 3.157], [4.568, 3.46, 10.43], [5.003, 5.204, 3.888], [5.741, 10.326, 3.335], [6.283, 1.777, 6.68], [1.084, 2.761, 2.997], [9.497, 1.62, 2.047], [9.593, 5.186, 3.797]]}}, "run_times": ["melt and quench on the learned potential PET-MAD-S 1.6 (with VASP's single points, to correct its pressure), 6 runs (98 to 103 atoms): 6,500 to 10,421 s each on 4 vCPUs (AMD EPYC).", "r²SCAN+rVV10 relaxation in VASP, 6 runs (98 to 103 atoms): 307 to 610 s each on 16 vCPUs (AMD EPYC, Intel Xeon).", "r²SCAN response to a field in VASP, 4 runs (98 to 103 atoms): 686 to 1,679 s each on 16 vCPUs (AMD EPYC, Intel Xeon).", "r²SCAN+rVV10 force constants in VASP, 4 runs (98 to 103 atoms): 458 to 1,043 s each on 16 vCPUs (AMD EPYC, Intel Xeon).", "r²SCAN+rVV10 elastic constants in VASP, 5 runs (98 to 103 atoms): 660 to 1,225 s each on 16 vCPUs (AMD EPYC, Intel Xeon).", "HSE06 levels in VASP, 4 runs (98 to 103 atoms): 114 to 229 s each on 16 vCPUs (AMD EPYC, Intel Xeon).", "r²SCAN optical spectrum in VASP, 4 runs (98 to 103 atoms): 361 to 1,085 s each on 16 vCPUs (AMD EPYC, Intel Xeon).", "r²SCAN+rVV10 elastic constants in VASP, with no result: 1,085 s on 16 vCPUs (Intel Xeon)."]}